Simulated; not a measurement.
{"film": "amorphous InGaZnO₄ of low density (4.75 g/cm³)", "defect": "one H in an oxygen vacancy", "method": "Plane-wave PAW DFT in VASP 6.6.1, with the potentials In_d, Ga_d_GW, Zn, O and H, at 450 eV, in a periodic amorphous cell of about 72 metal atoms, made self-consistent at the one k-point (¼, ¼, ¼). Each run begins with a rough one in PBEsol, which in a charged cell gives a BRMIX warning, as it starts from neutral atoms. Every run is a single point at a structure that r²SCAN relaxed in our DFT code, in a cell that a learned potential had quenched. A defect's structure is a minimum from a search about one site. It needn't be the lowest there, nor its charge the stable one. The cell has one defect for about 100 O, and a uniform background cancels any charge. Its O are matched to the perfect film's by the least movement, which also names any vacant site, and a distance from the defect is from the nearest of that site and its H. r²SCAN and LAK are meta-GGAs, and HSE06 is a screened hybrid. A hyperfine coupling, as ESR or ENDOR sees it, is between the cell's one unpaired electron and a nucleus, with the atoms at rest, scalar relativity and no spin–orbit coupling. It has an isotropic (Fermi contact) part and a dipolar one, and its principal values include both. The core's polarisation is included for O, and left out for the metals. The nuclear g-factors are 5.586 for ¹H, −0.758 for ¹⁷O, 1.231 for ¹¹⁵In, 1.344 for ⁶⁹Ga and 0.350 for ⁶⁷Zn, from PySCF's table. An atom's spin is that within its own sphere, so the atoms' spins add up to less than one, and H's small sphere holds only about 37% of a neutral H atom's. The spread is the share of the atoms over which the spin lies, by the participation ratio of their spins' sizes. The pattern's standard deviation is that in field of all the ESR lines together, resolved splittings included, from the couplings of all the cell's In, Ga and H, taken as those isotopes, over all directions, at a g of 2 and in a much greater field. It isn't one line's width, and where one nucleus gives most of it, ESR may see separate lines. In, Ga and Zn count as bonded to O within 2.65, 2.35 and 2.5 Å, and to H within 2.45, 2.2 and 2.25, and H to O within 1.3.", "film's_making": "The film is modelled by 8 cubic, periodic and stoichiometric cells of 168 atoms, with no surface and no hydrogen of their own. A learned potential cooled each from a melt, at 10 K/ps from 1,900 to 700 K, in a swollen box that it then released, which left it less dense, with wider voids. r²SCAN relaxed the cells to zero pressure, though a cube keeps a shear stress of about 1 GPa, and aged them: it put a vacancy (neutral, and +2) or a proton at each O, or a hydride beside each metal atom, relaxed, undid that and relaxed again, and kept any form that was over 0.04 eV lower with no O–O or metal–metal bond. A wider search can still find lower ones. A sputtered or ALD film isn't made so, and its structure may differ.", "known_errors": "Such a form is almost never the stable one, and many sites have none. Of about 2,100, 99% lay over the mean of the two neighbouring charges in HSE06, and a neutral H atom by 1.7 to 3.2 eV. In eight small radicals in r²SCAN, each element's largest principal values were on average within 3% of those of PySCF with all electrons. In another, whose spin lies in a p orbital of O, r²SCAN's isotropic part there was 50% too large, and HSE06's 4%. At a Zn with spin in its d shell, the core's term that is left out can exceed the isotropic coupling. In six defects' cells in r²SCAN, four k-points moved the largest isotropic coupling by at most 3%, though in three the gap closed, so a larger cell, which wasn't tried, might not hold the electron so. LAK's and HSE06's values are at r²SCAN's structure, and would differ at their own. No second code has repeated a film.", "lab_check": "Against the largest principal values at ten nuclei, of interstitial Zn in ZnSe, H in CaF₂, muonium in MgO and the radicals ZnH, GaO and InO, HSE06's median miss was 5%, with eight within 30%, which passes our bars of 15% and three quarters. r²SCAN's was 5%, and LAK's 6%. But the only Ga and In among them, in GaO and InO, were 46 and 68% too small in HSE06, 30 and 44% in r²SCAN, and 10 and 12% in LAK. We found no measured coupling of a vacancy, or in a film.", "series": "Hyperfine couplings: single H atoms in oxygen vacancies in amorphous InGaZnO₄ of low density (4.75 g/cm³)", "cell": {"name": "cell 6, site 164", "atoms_with_no_defect": "In24 Ga24 Zn24 O96", "side_Å": 13.84, "film's_density_g/cm³": 4.75}, "charge": "0", "hydrogen_is": "H on metal", "metals_about_the_vacant_site_in_the_perfect_film": "In3", "about_this_form": ["This form is a separate and much higher structure, and not the next lower charge's form with one electron fewer."], "electrons": "one more than O²⁻, OH⁻, H⁻ and H₂ need", "spin's_spread": {"r²SCAN": 0.03, "LAK": 0.029, "HSE06": 0.025}, "atom_with_the_most_spin_in_its_sphere": {"r²SCAN": "In 20", "LAK": "In 20", "HSE06": "In 20"}, "nuclei,_which_are_any_H_and_the_atoms_with_the_most_spin_or_contact_density": [{"nucleus": "¹H of atom 167", "neighbours_(and_how_many_O_each_metal_has)": "In at 1.88 Å (4 O), In at 1.97 Å (4 O); nearest O at 2.73 and 2.85 Å", "spin_in_s,_p_and_d": {"r²SCAN": "0.016 0.000 0.000", "LAK": "0.016 0.000 0.000", "HSE06": "0.015 0.000 0.000"}, "isotropic_coupling_MHz": {"r²SCAN": 64.0, "LAK": 64.0, "HSE06": 56.4}, "principal_values_MHz": {"r²SCAN": [62.4, 62.7, 67.0], "LAK": [62.4, 62.7, 67.0], "HSE06": [54.5, 54.8, 60.0]}}, {"nucleus": "¹¹⁵In of atom 20", "neighbours": "O at 2.12, 2.16, 2.18 and 2.31 Å; nearest metal Ga at 3.01 Å", "from_the_defect_Å": 2.99, "in_the_perfect_film": "O at 2.08, 2.15, 2.15, 2.19 and 2.24 Å; nearest metal Zn at 3.07 Å", "moved_from_there_Å": 2.64, "spin_in_s,_p_and_d": {"r²SCAN": "0.171 0.078 0.001", "LAK": "0.183 0.083 -0.003", "HSE06": "0.201 0.076 0.005"}, "isotropic_coupling_MHz": {"r²SCAN": 5479, "LAK": 5793, "HSE06": 5793}, "principal_values_MHz": {"r²SCAN": [5398, 5411, 5630], "LAK": [5701, 5720, 5958], "HSE06": [5704, 5722, 5954]}}, {"nucleus": "¹⁷O of atom 78", "neighbours_(and_how_many_O_each_metal_has)": "Zn at 1.92 Å (4 O), In at 2.12 Å (4 O), In at 2.31 Å (4 O), In at 2.32 Å (6 O)", "from_the_defect_Å": 3.49, "in_the_perfect_film": "Zn at 1.88 Å (4 O), Zn at 2.06 Å (3 O), In at 2.08 Å (6 O), In at 2.28 Å (6 O)", "moved_from_there_Å": 0.72, "spin_in_s,_p_and_d": {"r²SCAN": "0.012 0.083 0.000", "LAK": "0.012 0.088 0.000", "HSE06": "0.013 0.084 0.000"}, "isotropic_coupling_MHz": {"r²SCAN": -108, "LAK": -110, "HSE06": -114}, "principal_values_MHz": {"r²SCAN": [-92, -92, -141], "LAK": [-95, -95, -141], "HSE06": [-96, -97, -148]}}, {"nucleus": "¹⁷O of atom 74", "neighbours_(and_how_many_O_each_metal_has)": "Zn at 2.01 Å (4 O), In at 2.07 Å (6 O), In at 2.16 Å (4 O)", "from_the_defect_Å": 3.63, "in_the_perfect_film": "Ga at 1.89 Å (4 O), In at 2.10 Å (5 O), In at 2.15 Å (5 O)", "moved_from_there_Å": 0.53, "spin_in_s,_p_and_d": {"r²SCAN": "0.008 0.086 0.000", "LAK": "0.008 0.089 0.000", "HSE06": "0.009 0.086 0.000"}, "isotropic_coupling_MHz": {"r²SCAN": -70, "LAK": -72, "HSE06": -72}, "principal_values_MHz": {"r²SCAN": [-53, -53, -103], "LAK": [-56, -57, -103], "HSE06": [-55, -55, -106]}}, {"nucleus": "⁶⁷Zn of atom 49", "neighbours": "O at 1.90, 1.94, 2.01 and 2.04 Å; nearest metal In at 3.08 Å", "from_the_defect_Å": 3.99, "in_the_perfect_film": "O at 1.92, 1.94, 2.00 and 2.01 Å; nearest metal Zn at 3.03 Å", "moved_from_there_Å": 1.08, "spin_in_s,_p_and_d": {"r²SCAN": "0.001 0.001 0.003", "LAK": "0.001 0.001 0.003", "HSE06": "0.001 0.001 0.002"}, "isotropic_coupling_MHz": {"r²SCAN": 3.4, "LAK": 2.7, "HSE06": 3.2}, "principal_values_MHz": {"r²SCAN": [2.4, 3.1, 4.6], "LAK": [1.8, 2.4, 4.0], "HSE06": [2.5, 2.9, 4.2]}}, {"nucleus": "¹¹⁵In of atom 9", "neighbours": "O at 2.07, 2.10, 2.11, 2.23, 2.41 and 2.54 Å; nearest metal In at 3.13 Å", "from_the_defect_Å": 5.54, "in_the_perfect_film": "O at 2.09, 2.09, 2.10, 2.11 and 2.18 Å; nearest metal Ga at 3.11 Å", "moved_from_there_Å": 0.12, "spin_in_s,_p_and_d": {"r²SCAN": "0.003 -0.001 0.000", "LAK": "0.002 -0.001 0.000", "HSE06": "0.003 -0.001 0.000"}, "isotropic_coupling_MHz": {"r²SCAN": 83.8, "LAK": 56.3, "HSE06": 74.8}, "principal_values_MHz": {"r²SCAN": [82.8, 83.8, 84.9], "LAK": [54.8, 56.5, 57.5], "HSE06": [73.8, 74.7, 75.9]}}, {"nucleus": "¹¹⁵In of atom 15", "neighbours": "O at 2.14, 2.14, 2.17, 2.22, 2.24 and 2.32 Å; nearest metal Zn at 3.09 Å", "from_the_defect_Å": 4.32, "in_the_perfect_film": "O at 2.10, 2.11, 2.13, 2.26, 2.28 and 2.31 Å; nearest metal Zn at 2.86 Å", "moved_from_there_Å": 0.13, "spin_in_s,_p_and_d": {"r²SCAN": "0.002 0.000 0.000", "LAK": "0.001 0.000 0.000", "HSE06": "0.001 0.000 0.000"}, "isotropic_coupling_MHz": {"r²SCAN": 48.6, "LAK": 35.1, "HSE06": 35.7}, "principal_values_MHz": {"r²SCAN": [47.6, 48.1, 50.3], "LAK": [34.0, 34.6, 36.7], "HSE06": [34.7, 35.1, 37.4]}}, {"nucleus": "¹¹⁵In of atom 17", "neighbours": "O at 2.03, 2.12, 2.13 and 2.29 Å; H at 1.88 Å; nearest metal In at 3.10 Å", "from_the_defect_Å": 1.88, "in_the_perfect_film": "O at 2.08, 2.09, 2.15, 2.16, 2.19 and 2.64 Å; nearest metal In at 3.07 Å", "moved_from_there_Å": 0.53, "spin_in_s,_p_and_d": {"r²SCAN": "-0.001 0.000 0.001", "LAK": "-0.003 -0.002 0.002", "HSE06": "-0.001 0.001 0.001"}, "isotropic_coupling_MHz": {"r²SCAN": -33.7, "LAK": -62.2, "HSE06": -36.0}, "principal_values_MHz": {"r²SCAN": [-28.1, -36.2, -36.8], "LAK": [-57.0, -63.9, -65.7], "HSE06": [-30.1, -38.6, -39.2]}}], "ESR_pattern's_standard_deviation_mT": {"whole": {"r²SCAN": 562.5, "LAK": 594.7, "HSE06": 594.6}, "without_the_nucleus_that_adds_most": {"r²SCAN": 13.5, "LAK": 11.2, "HSE06": 11.3}}, "run_times": ["r²SCAN single point with spin, and hyperfine couplings, in VASP (168 atoms): 2,876 s on 16 vCPUs (AMD EPYC).", "LAK single point with spin, and hyperfine couplings, in VASP (168 atoms): 3,927 s on 16 vCPUs (AMD EPYC).", "HSE06 single point with spin, and hyperfine couplings, in VASP (168 atoms): 4,132 s on 32 vCPUs (Intel Xeon)."]}